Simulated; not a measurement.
{"formula": "FeSb2O4", "space_group": "P4_2/mbc", "property": "the optical frequencies, with the atoms that move in each", "method": {"name": "lattice dynamics at Γ, starting from the crystal as relaxed in vdW-DF2", "program": "VASP 6.6.1", "run_in": "vdW-DF2", "as_run": ["VASP calculated the vibrations at Γ from displacements in vdW-DF2, for the relaxed crystal, in its magnetic order."], "in_general": "The harmonic frequencies at the zone centre of the primitive cell are calculated in the ground state's own method and magnetic order, for a metal or an insulator. They leave out the longitudinal shift, anharmonicity and the rest of the zone, so they can't show that a crystal is stable. Against 15 or more crystals' measurements, r²SCAN's and HSE06's highest frequency was typically 2 or 3% off, more if soft. Our DFT code gives the force constants, or VASP the forces on displaced atoms, from which our own scripts take them. The scripts impose the crystal's symmetry and the acoustic sum rule, and find the modes.", "caveats": ["The ground state's runs didn't search the filling of the open d or f shell, so a state of lower energy, perhaps with a gap, may have been missed."]}, "notes": ["VASP calculated the vibrations at Γ from displacements in vdW-DF2, for the relaxed crystal, in its magnetic order."], "values": {"lowest_optical_vibration_at_Γ_in_cm⁻¹": 44, "highest_vibration_at_Γ_without_the_longitudinal_shift_in_cm⁻¹": 632}, "structure": {"cell": {"a": 8.891, "c": 6.125}, "sites": [["Fe", "4d", 0, 0.5, 0.25], ["Sb", "8h", 0.1661, 0.1758, 0], ["O", "8g", 0.1773, 0.6773, 0.25], ["O", "8h", 0.1352, 0.3983, 0]], "relaxed_in": "vdW-DF2", "starting_structure": "a measured one from the Crystallography Open Database"}, "notes_on_the_results": {"notes": ["Optical vibrations at Γ in cm⁻¹, each with the element that has the largest share of its kinetic energy: 44 (79% Sb), 45 (×2, 84% Sb), 58 (79% Sb), 59 (76% Sb), 71 (×2, 77% Sb), 74 (×2, 88% O), 83 (78% Sb), 84 (×2, 67% Sb), 84 (54% O), 100 (87% Sb), 107 (58% O), 111 (82% Sb), 112 (92% Sb), 120 (×2, 64% Sb), 122 (51% O), 124 (×2, 54% Fe), 137 (68% Sb), 143 (×2, 43% O), 148 (61% O), 152 (81% Sb), 156 (56% O), 158 (80% Sb), 169 (×2, 83% Fe), 172 (73% Fe), 177 (91% Sb), 193 (×2, 36% Sb), 205 (×2, 55% Fe), 217 (×2, 61% O), 218 (×2, 70% O), 230 (94% O), 247 (48% Fe), 265 (71% O), 279 (×2, 85% O), 283 (80% O), 283 (79% O), 292 (82% O), 301 (67% O), 304 (80% O), 307 (×2, 46% O), 338 (85% O), 341 (×2, 89% O), 347 (99% O), 385 (92% O), 393 (89% O), 401 (×2, 97% O), 404 (×2, 87% O), 419 (98% O), 420 (91% O), 465 (×2, 93% O), 474 (93% O), 475 (93% O), 495 (×2, 93% O), 509 (93% O), 541 (95% O), 547 (×2, 92% O), 560 (95% O), 588 (92% O), 595 (94% O), 606 (×2, 93% O), 632 (94% O).", "Each element's frequency in cm⁻¹, if one of its atoms moved in every primitive cell, all in step, with the other atoms held, as a root mean square over sites and directions: Fe 191, Sb 185 and O 380. The root mean square of all the frequencies at Γ, with the three acoustic ones as zero, is 312 cm⁻¹."]}, "run_times": {"this_calculation": ["VASP, vdW-DF2 forces in one displaced cell for Γ phonons, 13 runs (28 atoms, 180 k-points, spin-polarised): 74 min to 3.6 h each on 16 vCPUs, summing to 33 h."]}}